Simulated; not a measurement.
{"formula": "NaBN2H6", "space_group": "P2_1/c", "property": "Seebeck coefficient against doping and temperature", "of": {"carriers": "holes"}, "method": {"name": "Boltzmann equation at a constant relaxation time, on HSE06's bands with spin–orbit coupling, as our own script fitted them to its levels and r²SCAN's", "program": "The DFT code and BoltzTraP2 26.3.1", "known_error": "In our only tests with gaps over 1 eV in r²SCAN, on three oxides and TiCoSb, whose gaps reach 2.2 eV, it fell short of all 14 measured coefficients, typically by a third. Our checks add no k-points between the lines that a note describes, so a value can occasionally be off by several times what they show, above all where many bands cross near an edge, as in a supercell."}, "notes": ["Each mass is that of one parabolic band with as many holes and the same conductivity or Seebeck coefficient.", "The values without an axis are for grains of all orientations side by side. In so low a symmetry the axes are the conductivity's principal ones, which are found anew at each doping and temperature.", "While one sign of carrier conducts, the coefficient depends on how the relaxation time changes with energy, and not on its length. The second set of values has scattering in proportion to the density of states, which in doped crystals missed measurements by more, nearly always falling short, and sometimes had the wrong sign.", "Doping only moves the Fermi level in the static crystal's bands, which is crude at 10²¹ per cm³. Phonon drag and polarons are left out, and whether the crystal can be so doped or so heated isn't calculated.", "The remaining notes are on the crystal's structure and ground state.", "The gap in r²SCAN is typically 20 to 30% too narrow, by our tests."], "caution": "Some of these results are doubtful; see the notes after them.", "values": {"net_doping_per_cm3": [1e+18, 1e+19, 1e+20, 1e+21], "seebeck_coefficient_microvolt_per_K": {"300 K": [778, 580, 381, 182], "600 K": [808, 609, 411, 208], "900 K": [816, 618, 419, 216]}, "seebeck_coefficient_with_scattering_by_density_of_states_microvolt_per_K": {"300 K": [771, 573, 374, 178], "600 K": [811, 612, 414, 212], "900 K": [823, 624, 425, 223]}, "seebeck_coefficient_by_axis_microvolt_per_K": {"best conducting": {"300 K": [807, 608, 410, 207], "600 K": [822, 623, 424, 220], "900 K": [824, 626, 427, 222]}, "second": {"300 K": [743, 545, 346, 149], "600 K": [793, 594, 396, 197], "900 K": [810, 612, 413, 211]}, "third": {"300 K": [792, 593, 394, 184], "600 K": [797, 599, 399, 191], "900 K": [804, 606, 407, 202]}}, "conductivity_over_relaxation_time_1e18_per_ohm_m_s": {"300 K": [0.0031, 0.031, 0.31, 3.0], "600 K": [0.0025, 0.025, 0.25, 2.4], "900 K": [0.002, 0.02, 0.2, 1.9]}, "conductivity_over_relaxation_time_by_axis_1e18_per_ohm_m_s": {"best conducting": {"300 K": [0.0039, 0.039, 0.39, 4.1], "600 K": [0.0037, 0.037, 0.37, 3.7], "900 K": [0.0031, 0.031, 0.31, 3.0]}, "second": {"300 K": [0.0038, 0.038, 0.38, 3.3], "600 K": [0.0025, 0.025, 0.24, 2.3], "900 K": [0.0019, 0.019, 0.19, 1.7]}, "third": {"300 K": [0.0017, 0.017, 0.17, 1.6], "600 K": [0.0013, 0.013, 0.13, 1.2], "900 K": [0.001, 0.01, 0.099, 0.91]}}, "fermi_level_below_the_valence_band_top_eV": {"300 K": [-0.18, -0.12, -0.06, 0.01], "600 K": [-0.41, -0.29, -0.17, -0.04], "900 K": [-0.64, -0.46, -0.28, -0.09]}, "conductivity_mass_in_electron_masses": {"300 K": [9.0, 9.0, 9.1, 9.3], "600 K": [11, 11, 11, 12], "900 K": [14, 14, 14, 15]}, "seebeck_mass_in_electron_masses": {"300 K": [9.1, 9.1, 9.0, 8.2], "600 K": [5.7, 5.7, 5.7, 5.1], "900 K": [4.1, 4.1, 4.0, 3.7]}, "highest_power_factor_over_relaxation_time_1e10_W_per_m_K2_s": {"300 K": 10, "600 K": 10, "900 K": 8.7}, "doping_at_that_power_factor_per_cm3": {"300 K": 1e+21, "600 K": 1e+21, "900 K": 1e+21}, "seebeck_coefficient_at_that_power_factor_microvolt_per_K": {"300 K": 182, "600 K": 208, "900 K": 216}, "gap_of_these_bands_eV": 5.84}, "structure": {"cell": {"a": 5.032, "b": 7.804, "c": 10.152, "beta": 116.59}, "sites": [["Na", "4e", 0.1423, 0.0921, 0.3278], ["B", "4e", 0.1556, 0.737, 0.9589], ["N", "4e", 0.0693, 0.6936, 0.5756], ["N", "4e", 0.3103, 0.6005, 0.692], ["H", "4e", 0.0652, 0.1775, 0.6453], ["H", "4e", 0.0989, 0.1074, 0.9686], ["H", "4e", 0.2671, 0.6498, 0.4117], ["H", "4e", 0.3427, 0.6228, 0.0126], ["H", "4e", 0.4298, 0.6872, 0.7713], ["H", "4e", 0.452, 0.5575, 0.652]], "relaxed_in": "r²SCAN", "starting_structure": "a measured one from the Crystallography Open Database"}, "ground_state": {"method": "r²SCAN", "program": "dft", "energy_above_hull_meV_per_atom": 218, "magnetic_order": "none"}, "notes_on_the_results": {"notes": ["The holes are so heavy that they may hop rather than move in bands, which the calculation assumes.", "The bands are r²SCAN's, corrected by a fit to HSE06's own levels at 38 k-points. Near the edges the fit misses a point that is left out of it by about 1 meV, on average.", "The bands have a gap of 5.84 eV.", "Within 0.3 eV of their top, the valence bands have maxima at Γ (one valley) and at the zone-boundary point k = (0, 0.5, 0) (one valley, 0.05 eV lower). Here k is in the reciprocal axes of the conventional cell. Valleys with a barrier of under 15 meV between them count as one. Where two bands cross, the interpolation can make the crossing look like a valley.", "The sums count the calculated bands' states within 1.2 eV of the band edges, with BoltzTraP2's limit on the Fermi function's argument (fd._FD_XMAX) set to 60. For the second set, our script finds the mean squared velocity at each energy in bins of 0.005 meV, on up to eight randomly shifted k-meshes.", "BoltzTraP2 interpolated the bands from 881 k-points that symmetry leaves distinct, and misses further points near the edges by about 1 meV. The crystal's lattice planes lie up to 9.1 Å apart, so each k-point near a band edge was put on a line of 16 across the zone, at right angles to those planes. As a check, the sums were repeated with lines of half as many, and with a Fourier series that is smoother from one line to the next, each time with other random shifts. That changes the given tables of Seebeck coefficients and conductivities by 2% or less, with a coefficient's size taken as at least 86 μV/K and at most 500.", "The highest power factor is sought among the dopings of 10¹⁷ to 10²¹ per cm³ that give the coefficient the carriers' own sign, and leave the Fermi level within 0.5 eV of the gap. At 300, 600 and 900 K it is still rising at one of those limits."]}, "run_times": {"this_property": ["r²SCAN+SOC single point with band energies, 4 runs (40 atoms, 36 k-points): from 15 s (bands at 8 k-points) to 42 s (bands at 85 k-points) on 16 vCPUs (AMD EPYC), summing to 1.9 min.", "Gaussian-process model of a hybrid's correction to the bands, 3 runs: 1 s each on 4 vCPUs (Intel Xeon), summing to 3 s.", "HSE06+SOC single point with band energies, 2 runs (40 atoms, 18 k-points, light settings): 1.9 min (bands at 12 k-points) and 3.6 min (bands at 18 k-points) on 16 vCPUs (AMD EPYC).", "r²SCAN+SOC single point with band energies, 6 runs (40 atoms, 36 k-points): from 80 s to 2.9 min (both of those: bands at 120 k-points) on 16 vCPUs (Intel Xeon), summing to 12 min.", "BoltzTraP2, band interpolation and Boltzmann transport, 3 runs (40 atoms, 13 bands): from 21 s (445 irreducible k-points) to 33 s (881 irreducible k-points) on 4 vCPUs (AMD EPYC), summing to 87 s.", "BoltzTraP2, band interpolation and search for valleys (40 atoms, 13 bands, 168 irreducible k-points): 4 s on 4 vCPUs (AMD EPYC).", "Together these used 5.3 vCPU-hours."]}}